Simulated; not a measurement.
{"material": "amorphous SiO₂/largely crystalline HfO₂ with an oxide layer of 75% V and 25% Zr", "family": "dipole layers between amorphous silica and largely crystalline hafnia", "design": {"dopant": "Zr", "codopant": "V", "share": 75}, "added_cations_1e14_per_cm2": {"V": 5.44, "Zr": 1.81}, "method": "Learned potentials made this structure. NEP89 quenched the two films, and PET-MAD relaxed them, and then, with every mass set to 25 u, melted the middle of the stack at 5000 K, held it at 3200 K for 4.5 ps, cooled it to 1400 K in 9 ps and then to 100 K, and relaxed it. r²SCAN at 500 eV (PAW, Γ point, dipole correction) then relaxed it for up to 12 steps, towards 0.12 eV/Å. Atoms tagged 0 stayed where the potentials put them, and those tagged 2 moved as one body. The undoped stacks' and crystalline oxides' values were calculated beforehand in the DFT code, with the same PAW files. A threshold shift is the vacuum step of a blank, which is the same stack with a layer of HfO₂, less this stack's.", "check_against_measurements": "This method missed its check: for six elements, differences between mean shifts were 0.32 V off, where 0.25 was allowed and predicting no change gives 0.44. That supports a large change's direction, and not its size. The other quantities are unchecked. No measured shift was compared for V. No measured shift was compared for Zr.", "limits": "There is no silicon channel, gate metal or fixed charge, and the layer was put at the interface by hand. The potentials have no explicit long-range electrostatics. PET-MAD's energies favour large dipoles more than r²SCAN's do, so it probably exaggerates differences between layers. The slab's free faces can set its gap. The melt's height is fixed by an assumed volume for each oxide, which the added thickness mostly repeats.", "note": "This is one small glass. Its step scatters from glass to glass by 0.6 to 1.2 V, depending on the layer, so only the mean of many is a prediction. A state's shares are as the DFT code divides it among the atoms, and another division would give other shares.", "zero_of_the_shifts": "The blank only adds HfO₂ to HfO₂, which should shift nothing, yet its vacuum step lies 0.26 ± 0.05 V from that of the stack with no layer, for an unknown cause. So the zero of these shifts is unsure by about that much, and those from the blank were mostly more negative than the measured ones. This layer's mean shift is negative from the blank and positive from the stack with no layer, so the calculation doesn't show which way it moves a threshold.", "threshold_shift_of_all_cells_V": {"mean": -0.141, "standard_error": 0.065, "cells": 125, "mean_from_the_stack_with_no_layer": 0.126}, "r2SCAN": {"vacuum_step_hafnia_less_silica_eV": -1.828, "slab_gap_eV": 2.038, "highest_filled_state_shares": {"Si": 0.01, "O": 0.92, "Hf": 0.01, "V": 0.06, "Zr": 0.0}, "lowest_empty_state_shares": {"Si": 0.0, "O": 0.24, "Hf": 0.03, "V": 0.73, "Zr": 0.0}, "threshold_shift_V": -0.024, "largest_force_left_eV_per_angstrom": 0.057, "dopants": {"V": {"effective_coordination_number": 3.97, "oxygen_bond_angstrom": 1.734, "share_of_its_oxygens_on_Si": 0.28, "share_of_its_oxygens_on_Hf": 0.56}, "Zr": {"effective_coordination_number": 5.26, "oxygen_bond_angstrom": 2.087, "share_of_its_oxygens_on_Si": 0.17, "share_of_its_oxygens_on_Hf": 0.75}}, "Si_O_Si_bridges": 43, "oxygens_on_one_Si": 10, "O_O_bonds": 0}, "structure_from_the_learned_potentials": {"cell_angstrom": [10.5, 10.5, 30.0], "elements": "Si Si Si O O O O O Si O O O O O O O O O Si O Si O O O Si O O O O O Si O Si O O Si Si O Si Si Si O O O Si O O O Si O O Si O Si Si O O O O O O O O Si O O O Si Si O Si Si Hf O O Hf Hf O Hf O O O O O O Hf O Hf O Hf Hf O O Hf Hf O O O O Hf O O Hf O O O O Hf Hf Hf O Hf O O O O O Hf O O O O O Hf O Hf Hf O Hf O O O Hf O Hf O O O O O Hf O O O O O O O O V O Zr O O O O O O V V O O V V O O O O Zr V O", "tags": "101000110010010110110100101010110101100011110110011011010001100101011000122122212221121222221212122211121121112211112121112121221111222221211121111111111111111111111111111", "positions_angstrom": [[4.858, 9.444, 10.697], [5.356, 6.507, 5.984], [5.515, 1.602, 9.312], [4.18, 5.397, 5.823], [1.628, 4.806, 5.751], [1.114, 8.47, 7.918], [4.912, 2.562, 10.427], [3.987, 1.339, 15.123], [8.049, 5.33, 6.196], [6.78, 2.412, 8.648], [9.234, 4.002, 12.024], [6.089, 2.103, 6.132], [2.906, 4.525, 8.047], [3.356, 2.139, 12.411], [0.042, 10.028, 6.119], [9.304, 2.141, 10.121], [4.515, 5.32, 10.243], [6.75, 5.894, 5.39], [3.161, 5.562, 9.314], [5.048, 9.13, 12.263], [1.043, 8.726, 6.326], [5.42, 8.138, 9.901], [2.514, 9.02, 5.766], [9.442, 9.755, 8.452], [0.376, 2.067, 9.526], [4.476, 9.098, 7.67], [3.246, 9.578, 10.549], [7.927, 3.803, 6.704], [1.49, 1.513, 10.554], [8.487, 1.21, 6.901], [9.512, 3.762, 10.43], [1.749, 0.004, 12.54], [0.017, 8.71, 9.076], [0.85, 2.594, 13.002], [3.513, 2.834, 6.11], [1.857, 1.602, 12.159], [2.948, 0.532, 16.118], [0.571, 7.324, 5.665], [4.574, 1.642, 6.483], [4.758, 7.742, 8.504], [4.9, 2.511, 12.046], [3.49, 9.497, 16.192], [5.716, 0.17, 10.069], [5.958, 1.436, 12.64], [0.358, 5.767, 6.104], [0.512, 3.696, 9.731], [0.649, 9.363, 10.39], [5.62, 6.753, 7.566], [9.351, 6.058, 8.63], [0.981, 5.255, 12.672], [8.755, 4.942, 9.65], [4.083, 9.208, 6.089], [1.965, 5.784, 10.382], [2.017, 6.234, 11.952], [9.804, 0.37, 7.323], [9.718, 7.369, 9.478], [4.896, 7.964, 5.364], [0.142, 5.61, 7.725], [4.504, 1.344, 8.088], [9.176, 0.705, 14.407], [3.492, 5.965, 12.557], [0.369, 1.413, 8.028], [4.37, 0.25, 5.665], [4.866, 5.485, 11.856], [9.456, 5.36, 5.369], [1.799, 7.843, 12.115], [3.315, 7.041, 8.67], [1.888, 9.308, 11.429], [5.958, 8.039, 13.073], [8.207, 6.273, 7.516], [3.06, 4.377, 6.424], [7.349, 2.369, 7.112], [8.175, 4.826, 20.5], [9.912, 5.109, 24.579], [6.415, 7.916, 24.634], [9.918, 7.417, 19.124], [1.166, 9.067, 24.204], [9.914, 10.359, 24.58], [8.163, 3.816, 24.208], [6.654, 1.906, 17.229], [1.164, 7.597, 22.813], [1.162, 5.073, 22.621], [2.913, 5.109, 24.575], [3.181, 1.322, 17.496], [6.385, 0.877, 21.004], [2.914, 1.233, 23.105], [6.532, 3.603, 20.754], [8.166, 9.066, 24.208], [6.411, 2.666, 24.635], [6.413, 1.23, 23.11], [1.163, 3.817, 24.203], [8.161, 2.346, 22.822], [0.99, 0.91, 19.018], [2.915, 6.483, 23.105], [9.904, 2.213, 19.206], [4.672, 10.322, 22.622], [9.871, 8.907, 20.606], [2.915, 7.919, 24.63], [4.669, 5.073, 22.623], [4.664, 3.817, 24.205], [1.104, 3.414, 18.914], [2.868, 3.766, 20.697], [1.055, 10.117, 20.516], [8.164, 7.596, 22.819], [9.164, 9.894, 16.645], [9.9, 6.199, 20.916], [8.163, 5.07, 22.625], [4.724, 9.916, 20.504], [8.181, 3.36, 16.419], [6.474, 2.12, 19.319], [4.666, 7.597, 22.817], [9.912, 1.231, 23.108], [1.273, 6.332, 19.151], [9.663, 1.906, 16.942], [4.212, 8.219, 19.195], [6.361, 8.77, 20.728], [8.163, 10.321, 22.625], [7.113, 10.084, 17.449], [6.413, 5.107, 24.582], [9.856, 0.959, 20.96], [4.9, 3.65, 16.249], [2.984, 6.3, 20.919], [1.162, 10.322, 22.621], [2.717, 2.217, 19.204], [9.917, 7.918, 24.631], [8.116, 9.955, 20.547], [4.668, 9.067, 24.206], [1.162, 2.346, 22.814], [1.136, 4.818, 20.471], [6.442, 6.14, 21.012], [8.128, 3.389, 18.718], [9.864, 3.656, 20.671], [6.415, 6.48, 23.109], [4.664, 2.348, 22.816], [9.913, 6.482, 23.107], [6.414, 10.357, 24.584], [2.915, 10.36, 24.574], [3.796, 6.883, 16.582], [2.912, 2.669, 24.629], [4.658, 2.926, 19.174], [4.755, 4.645, 20.482], [3.007, 0.874, 20.76], [9.914, 2.668, 24.632], [8.165, 6.202, 19.026], [5.28, 4.038, 12.467], [6.038, 8.29, 17.254], [6.846, 2.533, 14.876], [5.582, 0.132, 18.771], [2.762, 8.873, 21.022], [10.048, 0.572, 15.874], [5.225, 7.78, 14.503], [6.35, 7.234, 19.19], [9.964, 4.467, 16.976], [7.303, 8.934, 13.289], [8.198, 0.782, 18.998], [9.36, 3.356, 14.605], [1.336, 8.681, 19.036], [1.333, 0.46, 15.728], [2.664, 7.661, 19.743], [9.476, 5.838, 16.153], [9.886, 7.23, 17.101], [10.129, 5.68, 14.593], [4.62, 8.133, 16.115], [10.323, 4.051, 13.401], [5.993, 6.609, 12.268], [6.433, 10.424, 15.565], [5.107, 5.714, 18.89], [8.042, 8.729, 18.818], [7.184, 0.384, 13.84], [5.411, 2.223, 15.834], [7.8, 5.299, 16.072]]}, "structure_after_r2SCAN": {"cell_angstrom": [10.5, 10.5, 30.0], "elements": "Si Si Si O O O O O Si O O O O O O O O O Si O Si O O O Si O O O O O Si O Si O O Si Si O Si Si Si O O O Si O O O Si O O Si O Si Si O O O O O O O O Si O O O Si Si O Si Si Hf O O Hf Hf O Hf O O O O O O Hf O Hf O Hf Hf O O Hf Hf O O O O Hf O O Hf O O O O Hf Hf Hf O Hf O O O O O Hf O O O O O Hf O Hf Hf O Hf O O O Hf O Hf O O O O O Hf O O O O O O O O V O Zr O O O O O O V V O O V V O O O O Zr V O", "tags": "101000110010010110110100101010110101100011110110011011010001100101011000122122212221121222221212122211121121112211112121112121221111222221211121111111111111111111111111111", "positions_angstrom": [[4.902, 9.419, 10.696], [5.356, 6.507, 5.984], [5.526, 1.581, 9.301], [4.18, 5.397, 5.823], [1.628, 4.806, 5.751], [1.114, 8.47, 7.918], [4.918, 2.525, 10.424], [4.095, 1.052, 15.055], [8.049, 5.33, 6.196], [6.78, 2.412, 8.648], [9.379, 4.082, 11.993], [6.089, 2.103, 6.132], [2.906, 4.525, 8.047], [3.422, 2.08, 12.432], [0.042, 10.028, 6.119], [9.377, 2.129, 10.18], [4.566, 5.278, 10.181], [6.75, 5.894, 5.39], [3.183, 5.55, 9.308], [5.155, 9.063, 12.248], [1.043, 8.726, 6.326], [5.447, 8.119, 9.887], [2.514, 9.02, 5.766], [9.442, 9.755, 8.452], [0.429, 2.051, 9.526], [4.476, 9.098, 7.67], [3.29, 9.535, 10.58], [7.927, 3.803, 6.704], [1.576, 1.497, 10.518], [8.487, 1.21, 6.901], [9.584, 3.762, 10.406], [1.784, -0.036, 12.524], [0.017, 8.71, 9.076], [0.903, 2.521, 12.945], [3.513, 2.834, 6.11], [1.931, 1.551, 12.126], [3.058, 0.217, 16.028], [0.571, 7.324, 5.665], [4.574, 1.642, 6.483], [4.758, 7.742, 8.504], [4.956, 2.464, 12.038], [3.594, 9.178, 16.058], [5.743, 0.147, 10.05], [6.017, 1.376, 12.605], [0.358, 5.767, 6.104], [0.564, 3.682, 9.682], [0.681, 9.336, 10.39], [5.62, 6.753, 7.566], [9.351, 6.058, 8.63], [1.194, 5.176, 12.799], [8.783, 4.911, 9.63], [4.083, 9.208, 6.089], [2.024, 5.738, 10.425], [2.128, 6.198, 11.991], [9.804, 0.37, 7.323], [9.717, 7.367, 9.48], [4.896, 7.964, 5.364], [0.142, 5.61, 7.725], [4.504, 1.344, 8.088], [9.289, 0.545, 14.346], [3.649, 6.02, 12.509], [0.369, 1.413, 8.028], [4.37, 0.25, 5.665], [4.97, 5.441, 11.776], [9.456, 5.36, 5.369], [1.827, 7.797, 12.131], [3.315, 7.041, 8.67], [1.918, 9.256, 11.429], [6.137, 7.938, 12.928], [8.207, 6.273, 7.516], [3.06, 4.377, 6.424], [7.349, 2.369, 7.112], [8.242, 4.478, 20.395], [9.976, 4.722, 24.479], [6.479, 7.529, 24.534], [9.985, 7.09, 19.054], [1.229, 8.68, 24.103], [9.978, 9.972, 24.48], [8.227, 3.429, 24.108], [6.711, 1.614, 17.147], [1.228, 7.21, 22.713], [1.226, 4.686, 22.521], [2.976, 4.722, 24.474], [3.304, 0.963, 17.429], [6.45, 0.515, 20.903], [2.978, 0.846, 23.004], [6.604, 3.248, 20.671], [8.23, 8.679, 24.108], [6.475, 2.279, 24.535], [6.477, 0.843, 23.01], [1.227, 3.43, 24.103], [8.225, 1.958, 22.721], [1.062, 0.579, 18.927], [2.978, 6.096, 23.005], [9.975, 1.88, 19.113], [4.736, 9.935, 22.522], [9.934, 8.561, 20.517], [2.979, 7.532, 24.53], [4.733, 4.686, 22.523], [4.728, 3.43, 24.105], [1.173, 3.084, 18.814], [2.933, 3.408, 20.607], [1.116, 9.773, 20.416], [8.228, 7.209, 22.719], [9.279, 9.652, 16.561], [9.964, 5.836, 20.821], [8.227, 4.683, 22.524], [4.806, 9.573, 20.393], [8.27, 3.122, 16.332], [6.544, 1.791, 19.228], [4.73, 7.21, 22.716], [9.975, 0.844, 23.007], [1.344, 6.008, 19.063], [9.766, 1.668, 16.857], [4.255, 7.882, 19.08], [6.418, 8.408, 20.617], [8.227, 9.934, 22.525], [7.207, 9.786, 17.323], [6.477, 4.72, 24.482], [9.921, 0.596, 20.859], [4.941, 3.389, 16.187], [3.056, 5.938, 20.812], [1.226, 9.935, 22.521], [2.784, 1.879, 19.114], [9.981, 7.531, 24.531], [8.176, 9.617, 20.434], [4.731, 8.68, 24.105], [1.225, 1.959, 22.714], [1.206, 4.468, 20.366], [6.504, 5.782, 20.906], [8.205, 3.084, 18.635], [9.932, 3.302, 20.584], [6.479, 6.093, 23.008], [4.728, 1.96, 22.715], [9.977, 6.095, 23.006], [6.478, 9.97, 24.484], [2.979, 9.972, 24.473], [3.975, 6.537, 16.323], [2.976, 2.282, 24.529], [4.726, 2.587, 19.093], [4.827, 4.296, 20.38], [3.076, 0.506, 20.653], [9.978, 2.281, 24.532], [8.235, 5.88, 18.94], [5.338, 4.0, 12.434], [6.123, 7.994, 17.149], [6.934, 2.324, 14.834], [5.678, -0.209, 18.672], [2.82, 8.501, 20.956], [10.16, 0.332, 15.792], [5.49, 7.609, 14.384], [6.422, 6.893, 19.076], [10.046, 4.255, 16.883], [7.484, 8.834, 13.083], [8.272, 0.468, 18.896], [9.442, 3.227, 14.533], [1.416, 8.354, 18.942], [1.445, 0.204, 15.648], [2.725, 7.329, 19.668], [9.497, 5.627, 16.102], [9.921, 7.014, 17.037], [10.1, 5.595, 14.518], [4.761, 7.842, 15.954], [10.432, 3.991, 13.381], [6.158, 6.53, 12.096], [6.598, 10.167, 15.426], [5.185, 5.368, 18.788], [8.107, 8.417, 18.72], [7.295, 0.249, 13.708], [5.482, 1.973, 15.776], [7.826, 5.046, 16.064]]}, "run_times": ["melt and quench of 2 cells with the learned potential PET-MAD, 64 runs (171 atoms): 2,370 to 6,006 s each on 4 vCPUs (AMD EPYC, Intel Xeon).", "r²SCAN relaxation, 128 runs (171 atoms): 114 to 1,258 s each on 16 vCPUs (AMD EPYC, Intel Xeon).", "HSE06 single point, 3 runs (171 atoms): 1,173 to 1,382 s each on 16 vCPUs (Intel Xeon)."]}